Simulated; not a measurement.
{"formula": "Tl2CeBr2Cl4", "space_group": "C2/m", "property": "electric field gradients and quadrupole couplings", "method": {"name": "r²SCAN+rVV10", "program": "dft", "known_error": "In our tests on 74 crystals, 83 quadrupole couplings of various elements lay typically 10% from the measured ones, and within 25% four times in five, though small ones can be far off."}, "notes": ["The gradients are for atoms at rest. Vzz is the tensor's principal value of largest size. A coupling is the size of eQVzz/h, for the isotope's tabulated quadrupole moment Q (Stone, IAEA, INDC(NDS)-0833, 2021).", "Spin–orbit coupling is left out, which can move the gradients at and beside Tl and Ce. In our tests it moved some heavy elements' by next to nothing, and Bi's in Bi₂Se₃ by over half.", "We haven't compared a gradient at Tl with measurement, so the known error doesn't cover it.", "The remaining notes are on the crystal's structure and ground state.", "Without spin–orbit coupling, the gap in r²SCAN+rVV10 of a halide of Tl or Pb is typically about 10% too narrow."], "caution": "Some of these results are doubtful; see the notes after them.", "structure": {"cell": {"a": 13.05, "b": 7.14, "c": 7.408, "beta": 126.08}, "sites": [["Tl", "4i", 0.2393, 0, 0.7687], ["Ce", "2a", 0, 0, 0], ["Br", "4i", 0.2582, 0, 0.3397], ["Cl", "8j", 0.0411, 0.2532, 0.7941]], "relaxed_in": "r²SCAN+rVV10", "starting_structure": "a calculated one from the Alexandria database"}, "values": {"sites": {"Tl": {"Vzz_1e21_V_per_m2": -3.44, "asymmetry": 0.88}, "Ce": {"Vzz_1e21_V_per_m2": -5.62, "asymmetry": 0.77}, "Br": {"Vzz_1e21_V_per_m2": 3.84, "asymmetry": 0.11, "isotope": "79Br", "quadrupole_coupling_size_MHz": 28.7, "highest_NQR_line_MHz": 14.4}, "Cl": {"Vzz_1e21_V_per_m2": 1.35, "asymmetry": 0.52, "Vzz_axis": "at 19° to its shortest bond (to Ce)", "isotope": "35Cl", "quadrupole_coupling_size_MHz": 2.66, "highest_NQR_line_MHz": 1.39}}}, "ground_state": {"method": "r²SCAN+rVV10", "program": "dft", "energy_above_hull_meV_per_atom": 44, "magnetic_order": "none"}, "notes_on_the_results": {"notes": ["By Löwdin's projections, Cl's p orbital along the axis of Vzz holds 1.74 electrons, and the two across it 1.81 each on average. These counts move charge from anions to cations, so they compare only between sites with like neighbours, and to about 0.03 electron. In our tests an imbalance of under 0.2 electron followed the gradient poorly.", "Where the asymmetry is near 1, Vzz's sign and axis say little.", "The remaining notes are on the crystal's structure and ground state.", "The crystal's relaxation moved far from the starting structure."]}, "run_times": {"this_property": ["r²SCAN+rVV10 single point with electric field gradients (9 atoms, 144 k-points): 2.1 min on 4 vCPUs (AMD EPYC).", "r²SCAN+rVV10 single point (9 atoms, 144 k-points): 2.5 min on 4 vCPUs (Intel Xeon).", "Together these used 18 vCPU-minutes."]}}